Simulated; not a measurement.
{"formula": "NaSbO3", "space_group": "R-3", "property": "Seebeck coefficient against doping and temperature", "of": {"carriers": "holes"}, "method": {"name": "Boltzmann equation at a constant relaxation time, on r²SCAN's bands with spin–orbit coupling", "program": "The DFT code and BoltzTraP2 26.3.1", "known_error": "In our only tests with gaps over 1 eV in r²SCAN, on three oxides and TiCoSb, whose gaps reach 2.2 eV, it fell short of all 14 measured coefficients, typically by a third."}, "notes": ["BoltzTraP2 interpolated the bands from 117 k-points that symmetry leaves distinct, and misses further points near the edges by about 3 meV.", "Each mass is that of one parabolic band with as many holes and the same conductivity or Seebeck coefficient.", "The values without an axis are for grains of all orientations side by side.", "While one sign of carrier conducts, the coefficient depends on how the relaxation time changes with energy, and not on its length. The second set of values has scattering in proportion to the density of states, which in doped crystals missed measurements by more, nearly always falling short, and sometimes had the wrong sign.", "Doping only moves the Fermi level in the static crystal's bands, which is crude at 10²¹ per cm³. Phonon drag and polarons are left out, and whether the crystal can be so doped or so heated isn't calculated.", "The remaining notes are on the crystal's structure and ground state.", "The gap in r²SCAN is typically 20 to 30% too narrow, by our tests."], "caution": "Some of these results are doubtful; see the notes after them.", "values": {"net_doping_per_cm3": [1e+18, 1e+19, 1e+20, 1e+21], "seebeck_coefficient_microvolt_per_K": {"300 K": [820, 621, 423, 227], "600 K": [898, 700, 502, 304], "900 K": [941, 742, 544, 347]}, "seebeck_coefficient_with_scattering_by_density_of_states_microvolt_per_K": {"300 K": [768, 569, 372, 179], "600 K": [883, 685, 487, 293], "900 K": [947, 749, 551, 355]}, "seebeck_coefficient_by_axis_microvolt_per_K": {"a": {"300 K": [822, 624, 426, 230], "600 K": [906, 708, 510, 313], "900 K": [948, 750, 552, 354]}, "c": {"300 K": [814, 615, 417, 220], "600 K": [874, 676, 478, 280], "900 K": [916, 717, 519, 321]}}, "conductivity_over_relaxation_time_1e18_per_ohm_m_s": {"300 K": [0.0027, 0.027, 0.27, 2.5], "600 K": [0.0015, 0.015, 0.15, 1.4], "900 K": [0.0011, 0.011, 0.11, 1.1]}, "conductivity_over_relaxation_time_by_axis_1e18_per_ohm_m_s": {"a": {"300 K": [0.0029, 0.029, 0.29, 2.6], "600 K": [0.0016, 0.016, 0.16, 1.6], "900 K": [0.0013, 0.013, 0.13, 1.3]}, "c": {"300 K": [0.0023, 0.023, 0.23, 2.1], "600 K": [0.0011, 0.011, 0.11, 1.1], "900 K": [0.00076, 0.0076, 0.076, 0.73]}}, "fermi_level_below_the_valence_band_top_eV": {"300 K": [-0.2, -0.14, -0.08, -0.02], "600 K": [-0.45, -0.33, -0.22, -0.09], "900 K": [-0.72, -0.54, -0.36, -0.18]}, "conductivity_mass_in_electron_masses": {"300 K": [10, 10, 11, 11], "600 K": [19, 19, 19, 20], "900 K": [25, 25, 25, 26]}, "seebeck_mass_in_electron_masses": {"300 K": [12, 12, 12, 12], "600 K": [11, 11, 11, 11], "900 K": [11, 11, 11, 11]}, "highest_power_factor_over_relaxation_time_1e10_W_per_m_K2_s": {"300 K": 13, "600 K": 13, "900 K": 13}, "doping_at_that_power_factor_per_cm3": {"300 K": 1e+21, "600 K": 1e+21, "900 K": 1e+21}, "seebeck_coefficient_at_that_power_factor_microvolt_per_K": {"300 K": 227, "600 K": 304, "900 K": 347}, "gap_of_these_bands_eV": 3.61}, "structure": {"cell": {"a": 5.313, "c": 15.901}, "sites": [["Na", "6c", 0, 0, 0.1396], ["Sb", "6c", 0, 0, 0.3393], ["O", "18f", 0.0102, 0.3881, 0.9295]], "relaxed_in": "r²SCAN", "starting_structure": "a measured one from the Crystallography Open Database"}, "ground_state": {"method": "r²SCAN", "program": "dft", "energy_above_hull_meV_per_atom": 0, "magnetic_order": "none"}, "notes_on_the_results": {"notes": ["The holes are so heavy that they may hop rather than move in bands, which the calculation assumes.", "The bands have a gap of 3.61 eV, against a gap of 3.61 eV without spin–orbit coupling.", "Within 0.3 eV of their top, the valence bands have maxima at a point near k = (0.51, −0.35, 0.39) (6 valleys), at a point near k = (0.49, −0.13, 1.05) (6 valleys, 0.09 eV lower), at a point near k = (0.27, −0.12, 0.04) (6 valleys, 0.10 eV lower) and at a point near k = (0.23, 0.26, 0.18) (2 valleys, 0.15 eV lower). Here k is in the reciprocal axes of the conventional cell. Valleys with a barrier of under 15 meV between them count as one.", "The highest power factor is sought among the dopings of 10¹⁷ to 10²¹ per cm³ that give the coefficient the carriers' own sign, and leave the Fermi level within 0.5 eV of the gap. At 300, 600 and 900 K it is still rising at one of those limits.", "The remaining notes are on the crystal's structure and ground state.", "Learned potentials relaxed some other structures of this formula and put them higher, and DFT didn't calculate them, so one may still be lower."]}, "run_times": {"this_property": ["r²SCAN+SOC single point with band energies, 3 runs (10 atoms, 81 k-points): from 8 s (bands at 56 k-points) to 10 s (bands at 73 k-points) on 16 vCPUs (AMD EPYC), summing to 27 s.", "BoltzTraP2, band interpolation and Boltzmann transport (10 atoms, 12 bands, 117 irreducible k-points): 8 s on 4 vCPUs (Intel Xeon).", "BoltzTraP2, band interpolation and search for valleys (10 atoms, 12 bands, 117 irreducible k-points): 3 s on 4 vCPUs (Intel Xeon).", "Together these used 7.9 vCPU-minutes."]}}